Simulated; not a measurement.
{"formula": "BaUSi2O8", "space_group": "Cmcm", "property": "orbital make-up of the electronic states", "method": {"name": "r²SCAN, with Löwdin's projections of the states", "program": "our DFT code", "known_error": "In our tests on 61 crystals, our DFT code and VASP agreed within 0.05 eV on a centre and 1 point on a share nine times in ten, but another choice of orbitals often changes a share by 10 to 60% of itself, and typically moves a centre by 0.1 eV, or by 0.3 for an early metal's d and 0.7 for a metal's p."}, "notes": ["Our DFT code projects the states on free atoms' orbitals, made orthogonal by Löwdin's method, and our own script averages over energy, so counts and shares are approximate.", "A shell's centre is the mean energy of the middle 80% of its filled states, over all its element's atoms, and its marks are the means around their 10% and 90% points. Its count includes its share of the bonds, so a formally empty shell has one too.", "What a shell has below the lowest energy that is counted, as in the 2s bands of N, O and F, is left out, so its count can be short.", "Energies are from the valence-band top, and states are counted down to −12 eV, or −17 for Ba 5p. A shell may have gaps between its marks, so its centre is a mean and needn't be a level. Weight in a distant band can pull a mark far out, and the centre too.", "In reality the 5f states of U are much changed by spin–orbit coupling and by correlation, which are left out, so their figures are only a rough guide.", "The shares of the highest filled and the lowest empty state are means over any states that are degenerate with them. Those within 0.3 eV can differ, since a flatter band nearby can outweigh that state.", "The rest of the states lies in shells that aren't named, such as most elements' outer s, or in no orbital, as between the atoms. Most metals' empty p shells aren't projected on, so their neighbours' counts and shares take in part of that weight.", "The empty d shell of Ba is projected on for the shares, and not for the counts.", "The d shells of Ba and U are wide enough to take in part of the neighbours' states, so their weight in the filled states can be too high.", "These states are calculated without spin–orbit coupling, which would split Ba 5p.", "The remaining notes are on the crystal's structure and ground state.", "Where empty 5f levels set the gap, that in r²SCAN can be far narrower than a hybrid functional's, and we haven't tested it against measurement.", "With spin–orbit coupling a gap in r²SCAN is usually too narrow, so it needn't be nearer the real one than the gap without."], "values": {"filled_shells": {"Ba 5p": {"electrons_per_atom": 5.9, "centre_eV": -10.75, "lower_mark_eV": -10.8, "upper_mark_eV": -10.5}, "U 6d": {"electrons_per_atom": 1.7, "centre_eV": -3.13, "lower_mark_eV": -4.8, "upper_mark_eV": -1.5}, "U 5f": {"electrons_per_atom": 2.6, "centre_eV": -1.5, "lower_mark_eV": -3.3, "upper_mark_eV": -0.1}, "Si 3p": {"electrons_per_atom": 0.9, "centre_eV": -4.37, "lower_mark_eV": -7.3, "upper_mark_eV": -1.9}, "O 2p": {"electrons_per_atom": 4.9, "centre_eV": -2.33, "lower_mark_eV": -5.6, "upper_mark_eV": -0.6}}, "shares_within_0.3_eV_of_the_valence_band_top_percent": {"O 2p": 69, "U 5f": 23, "Ba 5d": 1, "the rest": 7}, "shares_within_0.3_eV_of_the_conduction_band_bottom_percent": {"U 5f": 99}, "shares_of_the_highest_filled_state_percent": {"O 2p": 65, "U 5f": 26, "the rest": 8}, "shares_of_the_lowest_empty_state_percent": {"U 5f": 99, "Ba 5d": 1}}, "structure": {"cell": {"a": 5.693, "b": 16.42, "c": 7.656}, "sites": [["Ba", "4c", 0, 0.2901, 0.25], ["U", "4c", 0, 0.6216, 0.25], ["Si", "8f", 0, 0.0957, 0.5409], ["O", "4a", 0, 0, 0], ["O", "4c", 0, 0.5115, 0.25], ["O", "4c", 0, 0.733, 0.25], ["O", "4c", 0, 0.8935, 0.25], ["O", "16h", 0.2307, 0.1405, 0.0365]], "relaxed_in": "r²SCAN", "starting_structure": "a calculated one from the Materials Project"}, "ground_state": {"method": "r²SCAN", "program": "our DFT code", "energy_above_hull_meV_per_atom": 6, "magnetic_order": "none"}, "notes_on_the_results": {"notes": ["The highest energy at which Ba 5p holds most of the states is −10.51 eV, and the next band begins 1.70 eV above that."]}, "run_times": {"this_property": ["Our DFT code, r²SCAN single point with density of states, 2 runs (24 atoms, 100 k-points, 968-point k-mesh for the density of states): 52 to 55 s each on 16 vCPUs (AMD EPYC).", "Of these, the runs added for the analysis of the shells (methods run: r²SCAN) used 15 vCPU-minutes.", "Of these, the runs added for the analysis of the band edges (methods run: r²SCAN) used 14 vCPU-minutes.", "A calculation may also rest on runs that weren't added for it."]}}